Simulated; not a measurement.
{"formula": "Cu2GaAlO2(AsO4)2", "space_group": "P2_1", "property": "electric field gradients and quadrupole couplings", "method": {"name": "r²SCAN+U (U = 3 eV on Cu)", "program": "dft", "known_error": "In our tests on 74 crystals, none a known magnet or with a U, 83 quadrupole couplings lay typically 10% from the measured ones, but small ones can be far off, and in four salts with nearly degenerate d orbitals Fe's Mössbauer splittings were mostly 1.6 to 3 times too large."}, "notes": ["The gradients are for atoms at rest. Vzz is the tensor's principal value of largest size. A coupling is the size of eQVzz/h, for the isotope's tabulated quadrupole moment Q (Stone, IAEA, INDC(NDS)-0833, 2021). A site's number counts its element's sites in the structure's order.", "The gradients are those of the magnetic state, whose order, uneven filling of the orbitals or slight distortion can give a site a gradient or an asymmetry that the structure's symmetry forbids. Where it makes a site's atoms differ, the largest is given. An NQR line leaves out the hyperfine field of that order, which would split it.", "The remaining notes are on the crystal's structure and ground state.", "In our tests on ten oxides and oxychlorides of divalent Cu, the gap in r²SCAN with a U missed measured ones by 0.4 eV on average, and was from 1.0 too narrow to 0.4 too wide.", "r²SCAN+U can choose the wrong magnetic order, or give one to a crystal that really has none."], "caution": "Some of these results are doubtful; see the notes after them.", "values": {"sites": {"Cu1": {"Vzz_1e21_V_per_m2": -16.0, "asymmetry": 0.24, "Vzz_axis": "at 80° to its shortest bond (to O)", "isotope": "63Cu", "quadrupole_coupling_size_MHz": 85.0, "highest_NQR_line_MHz": 42.9}, "Cu2": {"Vzz_1e21_V_per_m2": -16.1, "asymmetry": 0.26, "Vzz_axis": "at 79° to its shortest bond (to O)", "isotope": "63Cu", "quadrupole_coupling_size_MHz": 85.9, "highest_NQR_line_MHz": 43.4}, "Ga": {"Vzz_1e21_V_per_m2": -2.71, "asymmetry": 0.94, "isotope": "69Ga", "quadrupole_coupling_size_MHz": 11.2, "highest_NQR_line_MHz": 6.37}, "Al": {"Vzz_1e21_V_per_m2": -0.97, "asymmetry": 0.87, "isotope": "27Al", "quadrupole_coupling_size_MHz": 3.44, "highest_NQR_line_MHz": 0.928}, "As1": {"Vzz_1e21_V_per_m2": -4.15, "asymmetry": 0.99, "isotope": "75As", "quadrupole_coupling_size_MHz": 31.2, "highest_NQR_line_MHz": 17.9}, "As2": {"Vzz_1e21_V_per_m2": -4.43, "asymmetry": 0.68, "isotope": "75As", "quadrupole_coupling_size_MHz": 33.3, "highest_NQR_line_MHz": 17.9}, "O1": {"Vzz_1e21_V_per_m2": -7.5, "asymmetry": 0.36, "isotope": "17O", "quadrupole_coupling_size_MHz": 4.65, "highest_NQR_line_MHz": 1.36}, "O2": {"Vzz_1e21_V_per_m2": 12.1, "asymmetry": 0.82, "isotope": "17O", "quadrupole_coupling_size_MHz": 7.47, "highest_NQR_line_MHz": 2.04}, "O3": {"Vzz_1e21_V_per_m2": 13.9, "asymmetry": 0.47, "isotope": "17O", "quadrupole_coupling_size_MHz": 8.62, "highest_NQR_line_MHz": 2.48}, "O4": {"Vzz_1e21_V_per_m2": 13.3, "asymmetry": 0.46, "isotope": "17O", "quadrupole_coupling_size_MHz": 8.23, "highest_NQR_line_MHz": 2.38}, "O5": {"Vzz_1e21_V_per_m2": 13.4, "asymmetry": 0.6, "isotope": "17O", "quadrupole_coupling_size_MHz": 8.32, "highest_NQR_line_MHz": 2.35}, "O6": {"Vzz_1e21_V_per_m2": 13.2, "asymmetry": 0.61, "isotope": "17O", "quadrupole_coupling_size_MHz": 8.19, "highest_NQR_line_MHz": 2.31}, "O7": {"Vzz_1e21_V_per_m2": 13.0, "asymmetry": 0.18, "isotope": "17O", "quadrupole_coupling_size_MHz": 8.02, "highest_NQR_line_MHz": 2.39}, "O8": {"Vzz_1e21_V_per_m2": 13.4, "asymmetry": 0.25, "isotope": "17O", "quadrupole_coupling_size_MHz": 8.3, "highest_NQR_line_MHz": 2.46}, "O9": {"Vzz_1e21_V_per_m2": 12.1, "asymmetry": 0.83, "isotope": "17O", "quadrupole_coupling_size_MHz": 7.5, "highest_NQR_line_MHz": 2.04}, "O10": {"Vzz_1e21_V_per_m2": -7.45, "asymmetry": 0.62, "isotope": "17O", "quadrupole_coupling_size_MHz": 4.61, "highest_NQR_line_MHz": 1.3}}}, "structure": {"cell": {"a": 5.681, "b": 10.254, "c": 7.366, "beta": 100.21}, "sites": [["Cu", "2a", 0.1614, 0, 0.4639], ["Cu", "2a", 0.3393, 0.28, 0.5402], ["Ga", "2a", 0.1872, 0.8176, 0.1428], ["Al", "2a", 0.3114, 0.4647, 0.8558], ["As", "2a", 0.1722, 0.75, 0.7217], ["As", "2a", 0.3237, 0.5289, 0.2737], ["O", "2a", 0.0174, 0.4223, 0.7605], ["O", "2a", 0.0923, 0.1802, 0.3788], ["O", "2a", 0.1191, 0.8479, 0.8928], ["O", "2a", 0.1249, 0.6469, 0.1942], ["O", "2a", 0.2073, 0.4447, 0.4324], ["O", "2a", 0.2939, 0.8327, 0.5639], ["O", "2a", 0.361, 0.6298, 0.8078], ["O", "2a", 0.3746, 0.4375, 0.0956], ["O", "2a", 0.4114, 0.0992, 0.6273], ["O", "2a", 0.4931, 0.8639, 0.2378]], "relaxed_in": "r²SCAN+U (U = 3 eV on Cu)", "starting_structure": "a calculated one from the Materials Project"}, "ground_state": {"method": "r²SCAN+U", "program": "dft", "energy_above_hull_meV_per_atom": 0, "magnetic_order": "antiferromagnetic"}, "notes_on_the_results": {"notes": ["By Löwdin's projections, Cu1's d orbitals hold 9.23 electrons, and dxy + dx²−y² − (dxz + dyz)/2 − dz² is −0.69, with z along the axis of Vzz; Cu2's d orbitals hold 9.23 electrons, and dxy + dx²−y² − (dxz + dyz)/2 − dz² is −0.69, with z along the axis of Vzz. These counts move charge from anions to cations, so they compare only between sites with like neighbours, and to about 0.03 electron. A positive imbalance makes Vzz more positive, but uneven p orbitals, which aren't counted, often outweigh it.", "Where the asymmetry is near 1, Vzz's sign and axis say little.", "The remaining notes are on the crystal's structure and ground state.", "The electrons with a U may settle in several states, and this is the lowest that a search found in this cell."]}, "run_times": {"this_property": ["r²SCAN+U single point with electric field gradients (32 atoms, 90 k-points, spin-polarised): 2.9 min on 16 vCPUs (Intel Xeon).", "r²SCAN+U single point (32 atoms, 90 k-points, spin-polarised): 2.7 min on 16 vCPUs (AMD EPYC).", "Together these used 89 vCPU-minutes."]}}